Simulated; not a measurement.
{"formula": "La5YAl6", "space_group": "Immm", "property": "relaxed structure and formation energy", "method": {"name": "r²SCAN", "program": "dft", "known_error": "On alloys and other crystals with few anions or none in our tests, it missed measured formation enthalpies by 0.05 eV per atom and volumes by 1.5% on average. Its competing phases and elements may have used any of our builds. Put on one zero, their energies agreed within 0.13 meV per atom in nine of ten, but about one magnetic run in fifty ended in another state."}, "notes": ["The hull is built from a list of measured and predicted phases of these elements, in the same method. Most of those were relaxed by a learned potential and then loosely by DFT, which in a few left the potential's cell as it was.", "In our tests the cohesive energies of 22 transition metals missed by 0.4 eV per atom on average, and a compound carries its elements' errors in proportion.", "The states at the Fermi level are averaged over about 0.1 eV.", "A label such as La1 counts that element's sites, in the structure's order.", "The formation energy is relative to double hcp La, hcp Y (ferromagnetic in r²SCAN, unlike the real metal; the moments lower that metal by about 40 meV per Y atom) and fcc Al.", "Our list of phases has no other structure of this formula, so none was compared."], "structure": {"cell": {"a": 5.361, "b": 7.482, "c": 16.099}, "sites": [["La", "2a", 0, 0, 0], ["La", "4i", 0, 0, 0.3223], ["La", "4j", 0.5, 0, 0.1613], ["Y", "2d", 0.5, 0, 0.5], ["Al", "4h", 0, 0.22, 0.5], ["Al", "8l", 0, 0.2658, 0.1603]], "relaxed_in": "r²SCAN", "before_relaxation": {"source": "a calculated one from the Alexandria database", "space_group": "Immm", "cell": {"a": 5.335, "b": 7.5, "c": 16.027}, "sites": [["La", "2a", 0, 0, 0], ["La", "4i", 0, 0, 0.3242], ["La", "4j", 0.5, 0, 0.1623], ["Y", "2d", 0.5, 0, 0.5], ["Al", "4h", 0, 0.2247, 0.5], ["Al", "8l", 0, 0.2634, 0.161]]}}, "values": {"formation_energy_eV_per_atom": -0.39, "energy_above_hull_meV_per_atom": 78, "cohesive_energy_eV_per_atom": 4.17, "band_gap_eV": 0.0, "states_at_fermi_level_per_eV_per_atom": 0.31, "unenhanced_sommerfeld_coefficient_mJ_per_K2_per_mol_of_atoms": 0.72, "density_g_per_cm3": 4.86, "volume_Å3_per_atom": 26.9, "magnetic_order": "none", "dimensions_of_bonding": 3, "is_polar": false, "nearest_neighbours_Å": {"Y–Al": 3.12, "La–Al": 3.21}, "neighbours": {"La1": "8 Al (4 at 3.26 and 4 at 3.40 Å), 4 La at 3.73 Å and 2 Y at 3.74 Å", "La2": "8 Al (4 at 3.21, 2 at 3.28 and 2 at 3.30 Å) and 4 La (2 at 3.73 and 2 at 3.75 Å)", "La3": "8 Al (6 at 3.34 and 2 at 3.36 Å) and 6 La (4 at 3.73 and 2 at 3.75 Å)", "Y": "8 Al (4 at 3.12 and 4 at 3.15 Å) and 2 La at 3.74 Å", "Al1": "2 Y at 3.15 Å, 1 Al at 3.29 Å and 6 La (2 at 3.30, 2 at 3.34 and 2 at 3.40 Å)", "Al2": "1 Y at 3.12 Å and 7 La at 3.21 to 3.36 Å"}, "lowest_mixture_of_other_formulas": [{"formula": "LaAl", "space_group": "Cmcm", "share_of_atoms": 0.833, "formation_energy_eV_per_atom": -0.466, "structure_is_from": "the Materials Project"}, {"formula": "YAl", "space_group": "Pbcm", "share_of_atoms": 0.167, "formation_energy_eV_per_atom": -0.479, "structure_is_by_analogy": true}], "energy_above_that_mixture_meV_per_atom": 78}, "notes_on_the_results": {"notes": ["DFT reaches this structure both by itself and after a learned potential has taken the relaxation's first steps. No distortion of lower symmetry was looked for, except any that an order of spins or orbitals brings, so the crystal may be unstable against one.", "No lower state came from starting with parallel spins."]}, "run_times": {"relaxation_and_ground_state": ["The learned potential PET-MAD, first guess at the structure, which DFT may not use (12 atoms): 10 s on 4 vCPUs (AMD EPYC).", "r²SCAN single point, 5 runs (12 atoms): from 10 s (120 k-points, light settings) to 20 s (120 k-points, spin-polarised, light settings) on 4 vCPUs (AMD EPYC), summing to 86 s.", "r²SCAN single point (12 atoms, 320 k-points): 9 s on 16 vCPUs (AMD EPYC).", "r²SCAN relaxation (12 atoms, 135 k-points, 6 steps): 17 s on 16 vCPUs (AMD EPYC).", "r²SCAN relaxation (12 atoms, 48 k-points, 3 steps): 13 s on 4 vCPUs (AMD EPYC).", "r²SCAN single point with band energies (12 atoms, 144 k-points, bands at 136 k-points): 18 s on 16 vCPUs (AMD EPYC).", "Together these used 19 vCPU-minutes."]}}